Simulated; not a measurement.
{"formula": "V4AlSn", "space_group": "Cmmm", "property": "magnetocrystalline anisotropy and orbital moments", "method": {"name": "r²SCAN with spin–orbit coupling, in the projected form, by second variation, summed by tetrahedra", "program": "dft", "known_error": "On 20 ferromagnetic metals in our tests, given their measured structures and orders, it had the measured easy direction for 16 and the anisotropy constant within a factor of two for 10, but another order can reverse its sign. r²SCAN has no unique form for spins that can tilt. On 60 random magnets with small cells, in the DFT code but with smearing, older PAW data and coarser k-meshes, the spin–orbit part in its multicollinear form, which we trust less, differed from the projected form's by a median of 21%, and had the other sign for 6. In the projected form, second variation came within 10% of self-consistent runs for 56 of the 58 of those that had both."}, "notes": ["In the calculated order, spins are opposed in all of the V1–V1 pairs at 2.56 Å and in all of the V1–V2 pairs at 2.58 Å. An element's sites are numbered as they come in the structure. The real crystal's pattern can be another.", "The anisotropy is for 0 K, and includes the dipolar energy. We haven't tested the orbital moments against measurements.", "The remaining notes are on the crystal's structure and ground state.", "r²SCAN can give a metal moments that are too large, or that the real one lacks, and can choose the wrong order."], "structure": {"cell": {"a": 4.575, "b": 8.813, "c": 4.556}, "sites": [["V", "4i", 0, 0.3157, 0], ["V", "4j", 0, 0.178, 0.5], ["Al", "2a", 0, 0, 0], ["Sn", "2c", 0.5, 0, 0.5]], "relaxed_in": "r²SCAN", "starting_structure": "a calculated one from the Alexandria database"}, "values": {"anisotropy_constant_MJ_per_m3": 0.074, "anisotropy_energy_meV_per_magnetic_atom": 0.011, "easy_axis": "a", "hard_axis": "b", "direction_is_clear_of_the_k_point_error": true, "orbital_moments_μB": {"spins along a": {"V1": -0.022, "V2": -0.018}, "spins along c": {"V1": -0.019, "V2": -0.022}}}, "ground_state": {"method": "r²SCAN", "program": "dft", "energy_above_hull_meV_per_atom": null, "magnetic_order": "antiferromagnetic"}, "notes_on_the_results": {"notes": ["Spin–orbit coupling is added to the collinear state by second variation. In r²SCAN the spin moments within atomic spheres are V1 ±1.42, V2 ±1.32 μB.", "The easiest direction is a. Spins along c cost 0.0106 meV per magnetic atom more, and along b, the hardest, 0.0150. The barrier between the first two is K = 0.074 MJ/m³, to within about 0.030 from the k-points and how they are summed.", "In meV per magnetic atom, the energy along c less that along a is made of +0.0104 from spin–orbit coupling in second variation with smearing, +0.0002 from removing the smearing and +0.0001 from the dipolar fields between the atoms (without a sample's shape). Half the change in each element's spin–orbit energy is V +0.0014, Al −0.0004, Sn +0.0094. That splits what two elements cause together equally between them, and would add up to the first part if second order were exact.", "Orbital moments are means over a site's atoms, projected on orthogonalised (Löwdin) atomic orbitals, in second variation, and positive where parallel to the atom's spin.", "The dipolar part is summed over the spin density of the run without spin–orbit coupling. It leaves out each atom's field on itself, taking an atom to be all the points that lie nearest to it.", "In its projected form, r²SCAN sees the spin density only along the direction that is being tested, so a tilt of the spins away from that direction has no exchange field.", "The finest k-mesh has 13,824 points. The directions' energies are summed on it by tetrahedra, which have no smearing but converge more slowly with the k-mesh. The density, the spin and orbital moments and the elements' shares have a Gaussian smearing of 0.1 eV. The PAW data and the cutoff, of 429 eV, are the defaults of the DFT code.", "The remaining notes are on the crystal's structure and ground state.", "The energy above the hull isn't given."]}, "run_times": {"this_property": ["r²SCAN single point (6 atoms, 8×8×8 k-mesh, spin-polarised): 19 s on 4 vCPUs (Intel Xeon).", "NumPy and SciPy, dipolar sum over the spin density: 2 s on 4 vCPUs (Intel Xeon).", "r²SCAN single point with force-theorem magnetic anisotropy, continued from the converged state, 2 runs (6 atoms, 8×8×8 k-mesh, spin-polarised): 2.7 min (16×16×16 k-mesh for the non-self-consistent bands) and 6.5 min (24×24×24 k-mesh for the non-self-consistent bands) on 4 vCPUs (Intel Xeon).", "Together these used 38 vCPU-minutes."]}}